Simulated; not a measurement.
{"formula": "AgCuGa2Te2Se2", "space_group": "C2", "property": "effective masses", "method": {"name": "r²SCAN+rVV10 without spin–orbit coupling or phonons, as the bare bands' conductivity masses, averaged over each edge's carriers at 300 K", "program": "The DFT code and BoltzTraP2 26.3.1"}, "notes": ["A carrier's mass is the harmonic mean over directions.", "The distance to the next band is the least at one k-point, among the states within 0.1 eV of the edge.", "Spin–orbit coupling on its heavy atoms can change the masses markedly.", "The remaining notes are on the crystal's structure and ground state.", "r²SCAN+rVV10 puts Cu's and Ag's filled d levels too high, so such a compound's gap is typically 0.6 to 1.1 eV too narrow, and can close.", "With spin–orbit coupling a gap in r²SCAN+rVV10 is usually too narrow, so it needn't be nearer the real one than the gap without."], "caution": "Some of these results are doubtful; see the notes after them.", "values": {"electron_mass_mₑ": 0.092, "electron_masses_by_direction_mₑ": {"at 5° from c": 0.086, "along b": 0.089, "at 5° from the normal to the bc plane": 0.1}, "electron_density_of_states_mass_mₑ": 0.084, "effective_density_of_conduction_states_at_300_K_per_cm3": 6.1e+17, "conduction_bottom_at": "Γ", "distance_to_the_next_conduction_band_eV": 1.44, "hole_mass_mₑ": 0.67, "hole_masses_by_direction_mₑ": {"at 8° from a": 0.54, "along b": 0.6, "at 8° from the normal to the ab plane": 1.0}, "hole_density_of_states_mass_mₑ": 1.0, "effective_density_of_valence_states_at_300_K_per_cm3": 2.7e+19, "valence_top_at": "Γ", "distance_to_the_next_valence_band_eV": 0.01}, "structure": {"cell": {"a": 8.379, "b": 11.562, "c": 5.909, "beta": 134.19}, "sites": [["Ag", "2a", 0, 0, 0], ["Cu", "2b", 0, 0.7796, 0.5], ["Ga", "2a", 0, 0.5098, 0], ["Ga", "2b", 0, 0.2718, 0.5], ["Te", "4c", 0.2379, 0.6479, 0.985], ["Se", "4c", 0.2314, 0.3857, 0.4658]], "relaxed_in": "r²SCAN+rVV10", "starting_structure": "a calculated one from the Materials Project"}, "ground_state": {"method": "r²SCAN+rVV10", "program": "dft", "energy_above_hull_meV_per_atom": 34, "magnetic_order": "none"}, "notes_on_the_results": {"notes": ["The gap of these bands, 0.60 eV, is well under HSE06's with spin–orbit coupling, 1.03, so a light band's mass is probably too light."], "on_the_method": {"known_error": "These bands' gap is far from HSE06's, which our tests don't cover, and a light band's mass can then be off by a factor of two or more."}}, "run_times": {"this_property": ["r²SCAN+rVV10 single point with band energies, 5 runs (8 atoms, 120 k-points): from 17 s (bands at 75 k-points) to 34 s (bands at 320 k-points) on 16 vCPUs (AMD EPYC), summing to 2.2 min.", "BoltzTraP2, band interpolation and Boltzmann transport (8 atoms, 4 bands, 610 irreducible k-points): 8 s on 4 vCPUs (AMD EPYC).", "Together these used 37 vCPU-minutes."]}}